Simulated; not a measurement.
{"film": "Rh", "face": "Rh(111)", "precursor": "Rh(EtCp)(CO)2", "co_reactants": ["CH3CH2OH"], "abbreviations": {"EtCpH": "1-ethylcyclopentadiene, C7H10", "EtCp": "ethylcyclopentadienyl, C7H9"}, "about": "A calculated cycle of thermal atomic layer deposition (ALD), in growth on one face of the film itself, so it says nothing of nucleation on another material. Its values are calculated, and use a measurement only where they say so. The precursor and the process may never have been tried, and volatility wasn't calculated. * marks an adsorbed species, (g) a gas and (s) a solid. Formulas show which atoms are joined, and no multiple bonds.", "caveat": "In rev-vdW-DF2's tests of this slab with Cl, CO and an adatom, a finer k-mesh than the energies' moved an energy of adsorption by up to 0.01 eV (0.6%), a wider cell (where the site was the same) by 0.04 eV (2.1%), and more held layers by 0.06 eV (3.0%), where the percentages are of those energies' mean size. The clean slab has no moment in rev-vdW-DF2, but r²SCAN+rVV10 has a magnetic state that is 3 meV an atom lower, which isn't used.", "series": ["Thermal ALD on Rh(111) with CH3CH2OH, in which the metal's precursor changes", "Thermal ALD on Rh(111) from Rh(EtCp)(CO)2, in which the co-reactant changes", "Thermal ALD from Rh(EtCp)(CO)2 and CH3CH2OH, in which the film or its face changes"], "conditions": "Rh(EtCp)(CO)2 at 10 Pa for 2 s, then CH3CH2OH at 100 Pa for 10 s, each followed by 5 s in vacuum.", "method": {"slab": "The slab was cut from the crystal at rev-vdW-DF2's lattice (a = 3.811 Å), and is 6.6 Å thick, with its lowest 50% of atoms held.", "dft": "Plane-wave PAW DFT in our DFT code. Each adsorbed fragment and each step was calculated alone on a slab about 11 to 14 Å wide. Learned potentials proposed poses and paths, and rev-vdW-DF2 gave the structures and the adsorbates' harmonic vibrations. r²SCAN+rVV10, optB88-vdW and RPBE are single points on those. optB88-vdW is close kin to rev-vdW-DF2, so their agreement shows little. RPBE has no dispersion, and can leave a molecule unbound on those structures, which acts as a false barrier to its landing, so its kinetics means little for bulky precursors.", "network": "The steps were listed by rule: the loss of each ligand, the scissions of small fragments, chosen transfers of H and of ligands, and the ways to volatile products. A step outside that list may be faster. A metal complex or silane that any of our cycles doses is taken only in the pose in which it lands, even where a step makes it on the face. Some have a form that is lower by 0.2 to about 2 eV, so such a step can be far too slow. A larger ligand breaks down only by the one or two routes that a rough search with the learned potential PET-MAD found easiest, and takes H in one order. That choice matters: for one Ru precursor, adding other cycles' carbon fragments cut the growth 7 to 600 times, and the precursor's own deposition thousands of times.", "rates": "Harmonic transition-state theory, on the adsorbates' own modes less a saddle's lowest, with those under 50 cm⁻¹ raised to that, and ideal gases with their full entropy. There's no tunnelling, and equivalent paths count once. Diffusion and a molecule's landing in its adsorbed state are assumed to have no barrier. An atom joins or leaves a solid, with no barrier, as a bare adatom. On a flat face a lone one usually lies well above the solid, so the last ligand may leave more easily at a real step or island. A metal atom can also do so with one of the face's O, as at a kink, and in a further run with one halogen. Either can give etching, which may or may not be real. Where DFT's layers of a compound film's own elements, or of Al or Zn, gather into islands, atoms also pass straight between those and the solids, which can speed etching as well as growth, though a step's values are a lone adatom's. Other atoms first have to leave theirs.", "simulation": "Our own mean-field rate equations, with 15 sites a nm² and nothing fitted to measurements, ran from the clean face for up to 100 cycles. Residues can go on building up for thousands, so even a growth that isn't marked as still changing may later fall, or stop. By-products never return, one with a metal, Si or B but no C or H leaves no faster than its vapour pressure in that functional allows (where it isn't also a reactant, and the calculated solids and 100 Pa of O2 can make it up; RPBE's is often many powers of ten above the others', and can give false etching), and the face keeps its structure. In a cycle, residues stay on top and block the face, and a solid that their chemical potentials favour is only noted. The precursor was also run by itself, on the steps that all its cycles on this face share, and once more with its metal's carbides, nitrides, oxides and phosphides free to grow and one atomic layer of the film within reach. Any carbon of its own can also become graphite, with no barrier, in a third such run, and in no other. In those three its own O, and its N except on a nitride, are crowded as its other fragments are. No other solid has a surface of its own, so the model can miss the growth of an oxide that ends a real window. The cycles ended sooner only where they repeated exactly, or were very slow to integrate. Any others are marked as still changing if their deposit varied by over 5% plus 0.005 atoms a nm² in the last 30, unless they swing. A swing's mean can depend on the time steps. Bare foreign adatoms that are under 1e-20 a site name no solid, unless the face also holds islands of them, or bare carbon chains.", "crowding": "A fragment's binding weakens as in DFT's layers of it, or of one with the same two or more atoms other than H, and steeply beyond the densest, which a small cell can make too sharp for a large ligand. Any other, and NH3, is raised by the layer's spreading pressure times its van der Waals footprint, and if it's volatile by at most its binding. Any attraction in DFT's layers is left out, unless single atoms gather into islands. A gas with a calculated vapour pressure counts as volatile above 1e-4 Pa, a sharp switch that can itself start or stop the growth. Only this cycle's own layers lend their curves, so another cycle on this face may crowd the same fragment differently. A molecule that may lie on top of the layer takes almost no room, so one that evaporates slowly can pile up past a layer. A metal complex's saddle is raised as its reactants are, and any other by the mean of its two sides. There are no hydrogen bonds between unlike species, so NH3 and H2O are hindered too much. In 5678 of our rev-vdW-DF2 calculations of a fragment or a saddle in a layer of another, made after this rule was chosen, the mean rise was 0.52 eV, and 0.80 eV by this rule, whose mean error was 0.50 eV (77% of the rises' mean size). 40% of those layers were of O, CO, Cl or F, and 75% on pure metals. A full layer can jam, since a step's products need their whole size in it, which can give a false lack of growth. Growth can be very sensitive to those sizes: making one residue 7% smaller cut one cycle's a hundredfold, and giving fragments that differ only in H their own sizes, in place of one, moved some onsets by over 200 K, in several functionals alike. The model also assumes that H crowds only H, that bare metal atoms crowd only each other, that a co-reactant's own O, N, halogen, Si, B, Al or Zn species crowd only each other (but for O beside a halide or oxide precursor), and that all the rest crowd each other. In DFT's layers those groups do crowd each other. The assumption stands in for a real layer's defects and for reactions on top of it, so the groups' amounts can add up to more than a real face holds. One further run has a single group. Where a layer was calculated in two cells, and its lone fragment binds more strongly in the wider one than in the narrower, that gain counts as part of the crowding here, also for the fragments that take its curve, and so isn't in the printed steps."}, "checks_against_measurements": ["This model missed our pass mark against published processes (70% of each outcome right, and temperatures within 50 K, better than guessing their median and 75% in order). So did an earlier version, whose cases guided its changes. It ran at its own doses, on flat faces, and is fitted to no case, but wasn't built blind to any. Growth counted, self-limited or not, at any temperature that the paper tried, unless one foreign solid stayed favoured. The figures are rev-vdW-DF2's. Its new cases are too few for a pass. Of 6 processes that grew the metal, it grew it in 3, but all of those are just old cases with one more dose. In 6 that grew an oxide or a nitride, it grew no metal, but nothing else either. For 7 precursors, its temperatures of decomposition were a mean 219 K from the published ones (42% of the absolute temperature; +162 K with its sign), or 120 K (23%; +40 K) if their carbon can become graphite, against 85 K for guessing their median. Many of the published ones are only upper bounds, and one is disputed. On the old cases, which are no test of the changes, it grew the metal in 19 of the 24 that did (RPBE in 4, and rev-vdW-DF2 in 2 if every adsorbate crowds every other), and wrongly in 3 of the 11 that didn't. It was off by 78 K (16%; +58 K) in 18 lowest reported temperatures of growth, against 47 K for guessing, and by 267 K (50%; +255 K) in 8 of decomposition, or 126 K (24%; +37 K) with graphite, against 86 K. Temperatures outside 50 to 650 °C count as those ends, and without graphite 9 of the 15 precursors didn't decompose below 650 °C. Most of the processes that grew the metal burn the ligands of Ru, Rh or Ir, and none confirms the model's growth from a chloride, or of a silicide or an aluminide.", "Against the tabulated enthalpies of 26 whole reactions of 12 precursors (halides, carbonyls and RuO₄), for each molecule of precursor, the mean absolute error was 1.57 eV (47% of the mean size) in rev-vdW-DF2, 1.59 (47%) in r²SCAN+rVV10, 1.94 (57%) in optB88-vdW and 1.76 (52%) in RPBE. Every one was too far uphill in every method, so the methods' spread doesn't show this error. VASP repeated three of them in all but RPBE, and was a further 0.05 to 0.36 eV uphill (2% to 13% of the error). In rev-vdW-DF2, 93 differences between them of over 0.3 eV (5.1 on average) were 15% off, and 95% had the right sign. So rev-vdW-DF2 missed our pass mark (0.5 eV and 15%). For 3 that burn two precursors' ligands, the mean absolute error was 5.53 eV (8.9% of the mean size) in rev-vdW-DF2, 4.46 (7.1%) in r²SCAN+rVV10, 5.67 (9.1%) in optB88-vdW and 4.88 (7.8%) in RPBE. So rev-vdW-DF2 missed our pass mark (the same).", "Against 15 barriers of small molecules on Ru, Rh, Ir and NiAl, derived from measurements (three are those of functionals that match molecular beams, one of them RPBE), the mean absolute error was 0.41 eV (46% of the mean size) in rev-vdW-DF2, 0.50 (55%) in r²SCAN+rVV10, 0.35 (39%) in optB88-vdW and 0.16 (18%) in RPBE. On average rev-vdW-DF2 put the 7 from the gas 0.56 eV (77%) too low, the 5 splittings on the surface 0.29 eV (31%) too low and the 3 recombinations 0.28 eV (22%) too high. In rev-vdW-DF2, 29 differences between them of over 0.2 eV (0.87 on average) were 58% off, and 86% had the right sign. So rev-vdW-DF2 missed our pass mark (0.2 eV and 25%, with differences under 50% off and 85% right in sign). RPBE met it. Trends between faces are barely tested. No measured case had a halogen, a precursor or a large ligand, or was on Mo or a silicide.", "Against 9 binding energies of H, O and small molecules on Ru, Rh and Ir, derived from measurements, the mean absolute error was 0.33 eV (29% of the mean size) in rev-vdW-DF2, 0.49 (43%) in r²SCAN+rVV10, 0.33 (29%) in optB88-vdW and 0.29 (25%) in RPBE. In rev-vdW-DF2, all of them were too strong. RPBE's error is mostly that of NH₃ and two alkanes, which it binds too weakly or not at all. In rev-vdW-DF2, 7 differences between them of over 0.2 eV (0.61 on average) were 25% off, and 100% had the right sign. So rev-vdW-DF2 missed our pass mark (0.2 eV and 25%, with differences under 50% off and 85% right in sign). Trends between faces are barely tested. No measured case had a halogen, a precursor or a large ligand, or was on Mo or a compound."], "this_network": {"fragments": 89, "steps": {"with a saddle": 121, "with no saddle on their lowest proposed path": 1, "with an estimated top": 1}, "layers": 11}, "how_steps_are_given": "Each functional's list is the reaction energy and the barrier (electronic, in eV), and log10 of the rate constant per second at 200, 300 and 400 °C. All are for the bare face, and count from reactants that lie apart, so crowding changes them. A rate is the constant times each reactant's coverage, and a landing's is for one site at its dose's pressure. The bonds and the prefactor are rev-vdW-DF2's, and the prefactor goes with the electronic barrier at 300 °C. The lists of fastest steps rank only scissions, chosen transfers and desorption, and not additions or most other reverse steps, which may be faster.", "cycle": {"simulation": "rev-vdW-DF2's at 400 °C", "outcome": "no growth of Rh, with solid C favoured", "route": "A closed route for one unit of film, which doesn't run at any useful rate. It's pieced together from the commonest steps in any of that simulation's cycles, with a preference for taking up a co-reactant and for ordinary by-products.", "net": {"reaction": "Rh(EtCp)(CO)2(g) + 0.1786 CH3CH2OH(g) → Rh(s) + 5/7 cyclo[C(CHCH3)CHCHCHCH](g) + 2.179 CH2CO(g)", "electronic energy, and free energy at 200, 300 and 400 °C with each gas at 1 bar, in eV": {"rev-vdW-DF2": [2.79, 1.21, 0.93, 0.65], "r²SCAN+rVV10": [3.0, 1.42, 1.14, 0.86], "optB88-vdW": [2.76, 1.18, 0.9, 0.62], "RPBE": [2.64, 1.06, 0.78, 0.5]}, "agreement": "The functionals agree on the sign at 300 °C, where they differ by up to 0.36 eV, or 38% of its mean size.", "by_other_methods": {"about": "Enthalpy at 298 K, partly from measurement. The gases and the solid's free atoms are in each method, in Gaussians, with rev-vdW-DF2's vibrations. The atoms condense by their elements' measured enthalpies of sublimation (CRC Handbook, 2000), and a compound forms from its elements in rev-vdW-DF2. It has no spin–orbit coupling, whose lowering of a heavy atom would put deposition further downhill. No rate or simulation uses it. Against the tabulated enthalpies of 12 reductions of gaseous halides and oxides by H₂, the mean absolute error was 0.46 eV (20% of the mean size) in ωB97M-V, 0.55 (23%) in ωB97M(2) and 0.35 (15%) in CCSD(T). So ωB97M-V missed our pass mark (0.5 eV and 15%). On the 26 reactions by which the slabs' methods were checked, the mean absolute error was 0.72 eV (21% of the mean size) in ωB97M-V, 0.85 (25%) in ωB97M(2) and 0.32 (9.4%) in CCSD(T). On the 3 that burn ligands, the mean absolute error was 1.68 eV (2.7% of the mean size) in ωB97M-V, 1.68 (2.7%) in ωB97M(2) and 0.32 (2.1%) in CCSD(T) (on the 1 that gave a value). No scored case had Rh or Ir.", "enthalpy_at_25_°C_eV": {"CCSD(T)": 3.04, "ωB97M-V": 2.34, "ωB97M(2)": 3.24}}}, "doses": [{"dose": "Rh(EtCp)(CO)2", "sum": "Rh(EtCp)(CO)2(g) + 5/7 H* → Rh(s) + 5/7 cyclo[C(CHCH3)CHCHCHCH](g) + 2 CH2CO(g)", "steps": [{"step": "Rh(EtCp)(CO)2(g) → Rh(EtCp)(CO)2*", "rev-vdW-DF2": [-3.37, 0.0, 3.7, 3.7, 3.6], "r²SCAN+rVV10": [-3.89, 0.0, 3.7, 3.7, 3.6], "optB88-vdW": [-3.41, 0.0, 3.7, 3.7, 3.6], "RPBE": [-1.35, 0.0, 3.7, 3.7, 3.6]}, {"step": "Rh(EtCp)(CO)2* → Rh(EtCp)(CO)* + CO*", "rev-vdW-DF2": [-0.55, 0.04, 12.6, 12.6, 12.7], "r²SCAN+rVV10": [-0.57, 0.02, 12.8, 12.8, 12.8], "optB88-vdW": [-0.49, 0.04, 12.6, 12.6, 12.7], "RPBE": [-0.53, 0.1, 11.9, 12.1, 12.2], "bonds_at_the_saddle": "Rh–C 2.46 Å", "log10_prefactor": 13.0}, {"step": "Rh(EtCp)(CO)* → Rh(EtCp)* + CO*", "rev-vdW-DF2": [-0.06, 0.11, 11.5, 11.7, 11.9], "r²SCAN+rVV10": [-0.08, 0.08, 11.8, 12.0, 12.1], "optB88-vdW": [-0.01, 0.1, 11.6, 11.8, 12.0], "RPBE": [-0.15, 0.06, 12.0, 12.1, 12.2], "bonds_at_the_saddle": "Rh–C 2.71 Å", "log10_prefactor": 12.7}, {"step": "Rh(EtCp)* → Rh(cyclo[C(CHCH3)CHCHCHCH])* + H*", "rev-vdW-DF2": [-0.28, 0.82, 5.4, 6.6, 7.5], "r²SCAN+rVV10": [-0.47, 0.79, 5.7, 6.9, 7.7], "optB88-vdW": [-0.08, 0.92, 4.3, 5.7, 6.8], "RPBE": [0.58, 1.18, 1.5, 3.4, 4.8], "bonds_at_the_saddle": "C–H 1.57 Å", "log10_prefactor": 13.8}, {"step": "Rh(cyclo[C(CHCH3)CHCHCHCH])* → Rh* + cyclo[C(CHCH3)CHCHCHCH]*", "rev-vdW-DF2": [-0.01, 0.33, 9.3, 9.9, 10.3], "r²SCAN+rVV10": [0.01, 0.34, 9.1, 9.8, 10.2], "optB88-vdW": [-0.06, 0.29, 9.7, 10.2, 10.6], "RPBE": [0.03, 0.44, 8.1, 8.9, 9.4], "bonds_at_the_saddle": "Rh–C 2.57 Å", "log10_prefactor": 12.7}, {"step": "cyclo[C(CHCH3)CHCHCHCH]* → cyclo[C(CHCH2)CHCHCHCH]* + H*", "times": "2/7", "rev-vdW-DF2": [-0.15, 0.6, 7.4, 8.3, 9.0], "r²SCAN+rVV10": [-0.24, 0.57, 7.7, 8.6, 9.2], "optB88-vdW": [-0.04, 0.71, 6.2, 7.4, 8.2], "RPBE": [0.04, 0.75, 5.9, 7.1, 7.9], "bonds_at_the_saddle": "C–H 1.34 Å", "log10_prefactor": 13.6}, {"step": "cyclo[C(CHCH2)CHCHCHCH]* → cyclo[C(CHCH)CHCHCHCH]* + H*", "times": "2/7", "rev-vdW-DF2": [0.0, 0.54, 8.7, 9.5, 10.0], "r²SCAN+rVV10": [-0.07, 0.51, 9.0, 9.7, 10.2], "optB88-vdW": [0.11, 0.64, 7.6, 8.5, 9.2], "RPBE": [0.12, 0.66, 7.4, 8.4, 9.1], "bonds_at_the_saddle": "C–H 1.61 Å", "log10_prefactor": 14.2}, {"step": "cyclo[C(CHCH3)CHCHCHCH]* → cyclo[C(CHCH3)CHCHCHCH](g)", "times": "5/7", "rev-vdW-DF2": [3.64, 3.64, -19.2, -12.5, -7.9], "r²SCAN+rVV10": [4.16, 4.16, -24.9, -17.2, -11.8], "optB88-vdW": [3.5, 3.5, -17.7, -11.3, -6.8], "RPBE": [1.64, 1.64, 2.0, 5.0, 7.1], "log10_prefactor": 19.4}, {"step": "cyclo[C(CHCH)CHCHCHCH]* → cyclo[C(CHC)CHCHCHCH]* + H*", "times": "2/7", "rev-vdW-DF2": [0.0, 0.55, 8.5, 9.3, 9.9], "r²SCAN+rVV10": [-0.05, 0.56, 8.4, 9.3, 9.9], "optB88-vdW": [0.05, 0.62, 7.8, 8.8, 9.4], "RPBE": [0.02, 0.59, 8.0, 9.0, 9.6], "bonds_at_the_saddle": "C–H 1.59 Å", "log10_prefactor": 14.2}, {"step": "cyclo[C(CHC)CHCHCHCH]* → CHCHCHC(CH)CHC*", "times": "2/7", "rev-vdW-DF2": [0.55, 1.17, 0.9, 3.0, 4.5], "r²SCAN+rVV10": [0.51, 1.19, 0.7, 2.8, 4.3], "optB88-vdW": [0.66, 1.26, -0.1, 2.2, 3.8], "RPBE": [0.67, 1.26, -0.1, 2.2, 3.8], "bonds_at_the_saddle": "C–C 1.99 Å", "log10_prefactor": 13.3}, {"step": "CHCHCHC(CH)CHC* → CCHCHC(CH)CHC* + H*", "times": "2/7", "rev-vdW-DF2": [-0.14, 0.44, 9.7, 10.4, 10.8], "r²SCAN+rVV10": [-0.21, 0.41, 10.0, 10.6, 11.0], "optB88-vdW": [-0.07, 0.51, 9.0, 9.8, 10.3], "RPBE": [-0.1, 0.49, 9.2, 9.9, 10.5], "bonds_at_the_saddle": "C–H 1.59 Å", "log10_prefactor": 14.2}, {"step": "CCHCHC(CH)CHC* → CCHCHC(C)CHC* + H*", "times": "2/7", "rev-vdW-DF2": [-0.15, 0.42, 10.3, 10.9, 11.3], "r²SCAN+rVV10": [-0.17, 0.44, 10.0, 10.7, 11.1], "optB88-vdW": [-0.15, 0.42, 10.2, 10.8, 11.3], "RPBE": [-0.29, 0.3, 11.5, 11.9, 12.2], "bonds_at_the_saddle": "C–H 1.59 Å", "log10_prefactor": 14.6}, {"step": "CCHCHC(C)CHC* → CCHCHCCHC* + C*", "times": "2/7", "rev-vdW-DF2": [0.17, 1.19, 0.7, 2.9, 4.4], "r²SCAN+rVV10": [-0.02, 1.19, 0.7, 2.8, 4.4], "optB88-vdW": [0.27, 1.19, 0.7, 2.9, 4.4], "RPBE": [0.36, 1.22, 0.4, 2.6, 4.1], "bonds_at_the_saddle": "C–C 2.33 Å", "log10_prefactor": 13.3}, {"step": "CCHCHCCHC* → CHCCHCHC* + C*", "times": "2/7", "rev-vdW-DF2": [0.24, 1.34, -0.4, 2.0, 3.8], "r²SCAN+rVV10": [0.23, 1.43, -1.3, 1.3, 3.1], "optB88-vdW": [0.16, 1.23, 0.8, 3.0, 4.6], "RPBE": [0.08, 1.16, 1.5, 3.6, 5.1], "bonds_at_the_saddle": "C–C 2.15 Å", "log10_prefactor": 13.8}, {"step": "CHCCHCHC* → CCHCHC* + CH*", "times": "2/7", "rev-vdW-DF2": [-0.42, 0.83, 4.2, 5.6, 6.7], "r²SCAN+rVV10": [-0.61, 0.8, 4.5, 5.9, 6.9], "optB88-vdW": [-0.27, 0.89, 3.6, 5.1, 6.3], "RPBE": [-0.22, 0.88, 3.6, 5.2, 6.3], "bonds_at_the_saddle": "C–C 2.35 Å", "log10_prefactor": 13.0}, {"step": "CCHCHC* → CHCHC* + C*", "times": "2/7", "rev-vdW-DF2": [0.54, 1.53, -2.7, 0.0, 2.0], "r²SCAN+rVV10": [0.39, 1.54, -2.8, 0.0, 1.9], "optB88-vdW": [0.56, 1.56, -3.1, -0.3, 1.7], "RPBE": [0.59, 1.58, -3.3, -0.4, 1.6], "bonds_at_the_saddle": "C–C 2.08 Å", "log10_prefactor": 13.5}, {"step": "CHCHC* → CCHC* + H*", "times": "2/7", "rev-vdW-DF2": [0.23, 0.75, 6.4, 7.6, 8.4], "r²SCAN+rVV10": [0.19, 0.75, 6.4, 7.6, 8.4], "optB88-vdW": [0.32, 0.84, 5.5, 6.8, 7.8], "RPBE": [0.29, 0.81, 5.8, 7.1, 8.0], "bonds_at_the_saddle": "C–H 1.63 Å", "log10_prefactor": 14.2}, {"step": "CCHC* → CHC* + C*", "times": "2/7", "rev-vdW-DF2": [-0.02, 1.13, 2.1, 4.2, 5.6], "r²SCAN+rVV10": [-0.18, 1.13, 2.2, 4.2, 5.6], "optB88-vdW": [0.04, 1.13, 2.2, 4.2, 5.6], "RPBE": [0.07, 1.18, 1.6, 3.7, 5.2], "bonds_at_the_saddle": "C–C 2.15 Å", "log10_prefactor": 14.1}, {"step": "CHC* → CH* + C*", "times": "2/7", "rev-vdW-DF2": [-0.45, 0.87, 3.6, 5.2, 6.3], "r²SCAN+rVV10": [-0.57, 0.85, 3.9, 5.4, 6.5], "optB88-vdW": [-0.45, 0.86, 3.7, 5.2, 6.3], "RPBE": [-0.42, 0.87, 3.6, 5.1, 6.3], "bonds_at_the_saddle": "C–C 2.29 Å", "log10_prefactor": 12.8}, {"step": "C* + H* → CH*", "times": "10/7", "rev-vdW-DF2": [-0.28, 0.74, 5.5, 6.9, 7.8], "r²SCAN+rVV10": [-0.17, 0.82, 4.7, 6.2, 7.3], "optB88-vdW": [-0.35, 0.74, 5.5, 6.9, 7.9], "RPBE": [-0.37, 0.73, 5.6, 7.0, 8.0], "bonds_at_the_saddle": "C–H 1.61 Å", "log10_prefactor": 13.4}, {"step": "CH* + H* → CH2*", "times": "2", "rev-vdW-DF2": [0.59, 0.64, 6.3, 7.5, 8.4], "r²SCAN+rVV10": [0.65, 0.69, 5.7, 7.1, 8.0], "optB88-vdW": [0.56, 0.64, 6.3, 7.6, 8.4], "RPBE": [0.55, 0.62, 6.6, 7.8, 8.6], "bonds_at_the_saddle": "C–H 1.44 Å", "log10_prefactor": 13.2}, {"step": "CO* + CH2* → CH2CO*", "times": "2", "rev-vdW-DF2": [0.77, 1.29, -0.9, 1.6, 3.3], "r²SCAN+rVV10": [0.82, 1.37, -1.8, 0.8, 2.7], "optB88-vdW": [0.69, 1.26, -0.6, 1.8, 3.5], "RPBE": [0.82, 1.21, -0.1, 2.3, 3.9], "bonds_at_the_saddle": "C–C 1.78 Å", "log10_prefactor": 12.9}, {"step": "CH2CO* → CH2CO(g)", "times": "2", "rev-vdW-DF2": [1.78, 1.78, -0.5, 2.7, 4.9], "r²SCAN+rVV10": [2.08, 2.08, -3.7, 0.0, 2.6], "optB88-vdW": [1.71, 1.71, 0.2, 3.3, 5.4], "RPBE": [0.81, 0.81, 9.8, 11.2, 12.1], "log10_prefactor": 18.3}, {"step": "Rh* → Rh(s)", "reaction_energy_eV": {"rev-vdW-DF2": -1.55, "r²SCAN+rVV10": -1.62, "optB88-vdW": -1.47, "RPBE": -1.36}}]}, {"dose": "CH3CH2OH", "sum": "0.1786 CH3CH2OH(g) → 0.1786 CH2CO(g) + 5/7 H*", "steps": [{"step": "CH3CH2OH(g) → CH3CH2OH*", "times": "0.1786", "rev-vdW-DF2": [-0.75, 0.0, 5.1, 5.0, 5.0], "r²SCAN+rVV10": [-0.95, 0.0, 5.1, 5.0, 5.0], "optB88-vdW": [-0.81, 0.0, 5.1, 5.0, 5.0], "RPBE": [0.05, 0.05, 0.6, 0.9, 1.2]}, {"step": "CH3CH2OH* → CH3CHOH* + H*", "times": "0.1786", "rev-vdW-DF2": [-0.14, 0.68, 7.4, 8.4, 9.1], "r²SCAN+rVV10": [-0.23, 0.71, 7.0, 8.1, 8.8], "optB88-vdW": [-0.05, 0.77, 6.4, 7.6, 8.4], "RPBE": [0.11, 0.73, 6.8, 7.9, 8.7], "bonds_at_the_saddle": "C–H 1.54 Å", "log10_prefactor": 14.3}, {"step": "CH3CHOH* → CH3COH* + H*", "times": "0.1786", "rev-vdW-DF2": [-0.32, 0.36, 10.2, 10.6, 11.0], "r²SCAN+rVV10": [-0.33, 0.31, 10.7, 11.1, 11.3], "optB88-vdW": [-0.25, 0.47, 9.0, 9.7, 10.2], "RPBE": [-0.41, 0.5, 8.7, 9.5, 10.0], "bonds_at_the_saddle": "C–H 1.49 Å", "log10_prefactor": 13.9}, {"step": "CH3COH* → CH3CO* + H*", "times": "0.1786", "rev-vdW-DF2": [-0.59, 0.46, 10.0, 10.5, 10.9], "r²SCAN+rVV10": [-0.71, 0.5, 9.6, 10.2, 10.7], "optB88-vdW": [-0.57, 0.49, 9.7, 10.3, 10.7], "RPBE": [-0.47, 0.53, 9.3, 9.9, 10.5], "bonds_at_the_saddle": "O–H 1.40 Å", "log10_prefactor": 14.6}, {"step": "CH3CO* → CH2CO* + H*", "times": "0.1786", "rev-vdW-DF2": [0.13, 0.73, 5.7, 6.8, 7.6], "r²SCAN+rVV10": [0.04, 0.68, 6.3, 7.3, 8.0], "optB88-vdW": [0.26, 0.86, 4.3, 5.6, 6.6], "RPBE": [0.43, 1.0, 2.9, 4.5, 5.6], "bonds_at_the_saddle": "C–H 1.52 Å", "log10_prefactor": 13.2}, {"step": "CH2CO* → CH2CO(g)", "times": "0.1786", "values": "as above"}]}]}, "competing_reactions": {"fastest_steps_of_each_reactant_and_ligand": {"Rh(EtCp)(CO)2*": [{"step": "Rh(EtCp)(CO)2* → Rh(EtCp)(CO)* + CO*", "values": "as above"}, {"step": "Rh(EtCp)(CO)2* → Rh(CO)2* + (EtCp)*", "note": "Its top is the highest of several saddles.", "rev-vdW-DF2": [-0.74, 0.33, 10.4, 10.8, 11.1], "r²SCAN+rVV10": [-0.96, 0.23, 11.5, 11.7, 11.9], "optB88-vdW": [-0.57, 0.37, 10.0, 10.5, 10.9], "RPBE": [-0.05, 0.88, 4.6, 6.0, 7.0], "bonds_at_the_saddle": "Rh–C 2.94 Å", "log10_prefactor": 13.7}, {"step": "Rh(EtCp)(CO)2* → Rh(cyclo[C(CHCH3)CHCHCHCH])(CO)2* + H*", "rev-vdW-DF2": [-0.81, 0.53, 8.9, 9.6, 10.1], "r²SCAN+rVV10": [-1.08, 0.5, 9.3, 9.9, 10.4], "optB88-vdW": [-0.56, 0.62, 8.0, 8.9, 9.5], "RPBE": [0.07, 0.83, 5.7, 7.0, 7.9], "bonds_at_the_saddle": "C–H 1.57 Å", "log10_prefactor": 14.3}, {"step": "Rh(EtCp)(CO)2* → Rh(EtCp)(CO)2(g)", "rev-vdW-DF2": [3.37, 3.37, -16.7, -10.5, -6.2], "r²SCAN+rVV10": [3.89, 3.89, -22.2, -15.1, -10.1], "optB88-vdW": [3.41, 3.41, -17.1, -10.9, -6.5], "RPBE": [1.35, 1.35, 4.8, 7.2, 8.9], "log10_prefactor": 19.1}], "CH3CH2OH*": [{"step": "CH3CH2OH* → CH3CH2OH(g)", "rev-vdW-DF2": [0.75, 0.75, 8.9, 10.1, 11.0], "r²SCAN+rVV10": [0.95, 0.95, 6.8, 8.4, 9.5], "optB88-vdW": [0.81, 0.81, 8.3, 9.6, 10.5], "RPBE": [-0.05, 0.0, 13.0, 13.1, 13.1], "log10_prefactor": 16.8}, {"step": "CH3CH2OH* → CH3CHOH* + H*", "values": "as above"}, {"step": "CH3CH2OH* → CH3CH2O* + H*", "rev-vdW-DF2": [-0.24, 0.8, 6.5, 7.6, 8.4], "r²SCAN+rVV10": [-0.34, 0.84, 6.0, 7.2, 8.0], "optB88-vdW": [-0.19, 0.85, 6.0, 7.2, 8.0], "RPBE": [-0.02, 0.95, 4.9, 6.2, 7.2], "bonds_at_the_saddle": "O–H 1.54 Å", "log10_prefactor": 14.6}], "(EtCp)*": [{"step": "(EtCp)* → cyclo[C(CHCH3)CHCHCHCH]* + H*", "rev-vdW-DF2": [-0.46, 0.34, 10.3, 10.8, 11.2], "r²SCAN+rVV10": [-0.56, 0.31, 10.7, 11.1, 11.4], "optB88-vdW": [-0.39, 0.43, 9.4, 10.1, 10.5], "RPBE": [-0.27, 0.48, 8.9, 9.7, 10.2], "bonds_at_the_saddle": "C–H 1.42 Å", "log10_prefactor": 13.8}], "CO*": [{"step": "CO* → CO(g)", "rev-vdW-DF2": [2.1, 2.1, -5.7, -1.9, 0.7], "r²SCAN+rVV10": [2.3, 2.3, -7.8, -3.7, -0.8], "optB88-vdW": [2.0, 2.0, -4.6, -1.0, 1.5], "RPBE": [1.58, 1.58, -0.2, 2.7, 4.6], "log10_prefactor": 16.6}, {"step": "CO* → C* + O*", "rev-vdW-DF2": [0.96, 2.8, -16.9, -11.8, -8.2], "r²SCAN+rVV10": [0.79, 2.83, -17.2, -12.1, -8.4], "optB88-vdW": [1.0, 2.84, -17.4, -12.2, -8.5], "RPBE": [1.24, 3.04, -19.5, -13.9, -10.0], "bonds_at_the_saddle": "C–O 1.86 Å", "log10_prefactor": 12.8}]}, "the_precursor_alone": {"about": "One dose and purge of the precursor on the clean face at 400 °C, in rev-vdW-DF2's simulation.", "gases_given_off_less_taken_up_per_nm2": {"H2(g)": 9.5, "CO(g)": 9.3, "Rh(EtCp)(CO)2(g)": -4.7, "cyclo[C(CHCH3)CHCHCHCH](g)": 1.8}, "left_on_each_nm2": {"CCHCHC(C)CHC*": 2.9}, "one_of_its_routes": "Rh(EtCp)(CO)2(g) → Rh(s) + cyclo[C(CHCH3)CHCHCHCH](g) + 2 CO(g) + 1/2 H2(g)", "steps": [{"step": "Rh(EtCp)(CO)2(g) → Rh(EtCp)(CO)2*", "values": "as above"}, {"step": "Rh(EtCp)(CO)2* → Rh(EtCp)(CO)* + CO*", "values": "as above"}, {"step": "Rh(EtCp)(CO)* → Rh(EtCp)* + CO*", "values": "as above"}, {"step": "Rh(EtCp)* → Rh(cyclo[C(CHCH3)CHCHCHCH])* + H*", "values": "as above"}, {"step": "Rh(cyclo[C(CHCH3)CHCHCHCH])* → Rh* + cyclo[C(CHCH3)CHCHCHCH]*", "values": "as above"}, {"step": "cyclo[C(CHCH3)CHCHCHCH]* → cyclo[C(CHCH3)CHCHCHCH](g)", "values": "as above"}, {"step": "CO* → CO(g)", "times": "2", "values": "as above"}, {"step": "2 H* → H2*, with no saddle by assumption", "times": "1/2", "note": "Many starts of H2* fell apart as they relaxed on the learned potential PET-MAD, so the simulation lets it split and rejoin with no saddle, beside any path that has one. DFT didn't test that.", "reaction_energy_eV": {"rev-vdW-DF2": 0.57, "r²SCAN+rVV10": 0.62, "optB88-vdW": 0.53, "RPBE": 0.53}}, {"step": "H2* → H2(g)", "times": "1/2", "rev-vdW-DF2": [0.47, 0.47, 9.4, 10.2, 10.7], "r²SCAN+rVV10": [0.65, 0.65, 7.4, 8.6, 9.3], "optB88-vdW": [0.39, 0.39, 10.3, 10.9, 11.3], "RPBE": [0.22, 0.22, 12.0, 12.3, 12.6], "log10_prefactor": 14.3}, {"step": "Rh* → Rh(s)", "values": "as above"}]}, "by_thermodynamics": {"about": "Each reactant's most favourable overall reaction by itself or with the film, whatever its rate, among the calculated solids and this network's gases, by rev-vdW-DF2's free energy at 300 °C.", "Rh(EtCp)(CO)2": {"reaction": "Rh(EtCp)(CO)2(g) → Rh(s) + 23/4 C(s) + CO2(g) + 9/4 CH4(g)", "electronic energy, and free energy at 200, 300 and 400 °C with each gas at 1 bar, in eV": {"rev-vdW-DF2": [-3.59, -4.76, -4.98, -5.18], "r²SCAN+rVV10": [-3.7, -4.86, -5.08, -5.29], "optB88-vdW": [-3.64, -4.8, -5.02, -5.23], "RPBE": [-2.69, -3.86, -4.08, -4.28]}, "agreement": "The functionals agree on the sign at 300 °C, where they differ by up to 1.00 eV, or 21% of its mean size."}, "CH3CH2OH": {"reaction": "CH3CH2OH(g) → 1/2 CO2(g) + 3/2 CH4(g)", "electronic energy, and free energy at 200, 300 and 400 °C with each gas at 1 bar, in eV": {"rev-vdW-DF2": [-0.68, -1.36, -1.48, -1.6], "r²SCAN+rVV10": [-0.68, -1.36, -1.48, -1.6], "optB88-vdW": [-0.71, -1.4, -1.52, -1.63], "RPBE": [-0.92, -1.61, -1.72, -1.84]}, "agreement": "The functionals agree on the sign at 300 °C, where they differ by up to 0.24 eV, or 15% of its mean size."}}, "decomposition_in_the_gas": {"method": "Single points in Gaussian bases in our DFT code, on PBE0-D3(BJ) structures, for the single steps that a search with the learned potential OrbMol-v2 found likeliest. Saddles have transition-state theory's rates, and bonds that break without one a ceiling, from rejoining at every collision. The rates are for 10 Pa of the vapour in 100 Pa of N2, and are forward ones alone, so less is lost where the products rejoin. Surfaces, chains and routes of several steps aren't counted, and can be far faster. Against 5 measured rates of silanes' and aluminium alkyls' eliminations at high pressure, the rates were off by a mean factor of 18.1 in ωB97M-V, 19.8 in PBE0-D3(BJ) and 86.0 in r²SCAN-D4. As free-energy barriers, in ωB97M-V, 8 differences between them of over 0.2 eV (0.68 on average) were 29% off, and 100% had the right sign. So ωB97M-V missed our pass mark (tenfold, with differences under 50% off and 85% right in sign). No transition metal's rate was checked, nor the slowing at low pressure. These rates aren't in the simulation.", "Rh(EtCp)(CO)2": {"fastest_at_400_°C": "Rh(EtCp)(CO)2 → Rh(EtCp)(CO) + CO", "log10 of a ceiling on the calculated channels' forward rate per second at 200, 300 and 400 °C": {"ωB97M-V": [-4.7, -0.7, 2.1], "PBE0-D3(BJ)": [-7.9, -3.3, -0.1], "r²SCAN-D4": [-9.3, -4.5, -1.1], "ωB97M(2)": [-7.3, -2.9, 0.3], "CCSD(T)": [-6.4, -2.1, 0.9]}}, "CH3CH2OH": {"fastest_at_400_°C": "CH3CH2OH → C2H4 + H2O", "log10 of the calculated channels' forward rate per second at 200, 300 and 400 °C": {"ωB97M-V": [-16.4, -11.2, -7.5], "PBE0-D3(BJ)": [-16.1, -10.9, -7.2], "r²SCAN-D4": [-14.7, -9.7, -6.2], "ωB97M(2)": [-16.9, -11.6, -7.8], "CCSD(T)": [-17.1, -11.8, -7.9]}}}}, "simulated_growth": {"about": "Simulated every 25 °C. Growth is the metal's atoms a nm² in the last cycle, and counts from 0.15. It's unlimited, as in chemical vapour deposition, if it's over 30 or if a dose of the precursor by itself still deposits over a quarter as much after 200 to 1,900 s of it, on the shared steps, which lack any traps or routes that this cycle's add. That deposit may then still be changing, by tenfold or more. What one reactant deposits otherwise is named at about that share, and etching is a net loss of the metal. Such rates assume an endless supply of gas. Self-limited growth needn't be saturated, since the cycle may clear the residues that stop a reactant by itself. A window is where growth is self-limited, the metal's share of the deposit is within 9 at.% of the film's, the precursor doesn't go on depositing with its residues, and no foreign solid is named. One is named only if it's favoured at the end of every dose (in unlimited growth, of the precursor's), among the elements and the incomplete set of compounds, nearly all binary, that were calculated. The face also has to hold over one atom a nm² of each of its foreign elements, even if only in whole ligands, so a solid may be favoured within a window too. Of several, the one that gains most for each of its atoms is named, though another may be more stable. Wherever growth passed those tests as self-limited, up to five cycles were also run with the precursor's dose 100 times as long, and likewise with that of any co-reactant with Al or Zn. The precursor's part of a deposit is its metal, and that co-reactant's is all the rest. Unless that part was then under 4.5 atoms a nm², or under 7.5 times the usual growth, whole runs followed with the dose 10 and 100 times as long, and one that swings gives its mean. A rise from one length to the next is steep if each usual dose's length adds over 0.15 atoms a nm², and over a quarter of the usual growth. Growth doesn't count as self-limited where that part passes 45 atoms a nm² (80 for the precursor on a metal, with a co-reactant of Si or B, or with one of Al or Zn where the precursor alone deposits under 0.15) with or after a steep rise, even if it then levels off. Where the hundredfold dose gave under 45, but over 13.5 and over 22.5 times the usual growth, a dose 1,000 times as long was run too, which counts only if its own rise is steep. All those runs start from the clean face, which a longer dose can poison sooner, so a rise can be missed. The amounts are given up to 400 °C, and not for the further runs. All four functionals put every checked deposition from a halide, a carbonyl or RuO4 too far uphill, by about half of its enthalpy's mean size, so a lack of growth, or etching, may be false even where they agree.", "doubt": "The precursor's carbon has no sink in the model's main runs, so any that stays shuts the face, and limits the growth by assumption. A lack of deposition by the precursor alone, or a window's upper end, is therefore no sign that it's stable. In the other limit, if its carbon can also become graphite with no barrier, which may be too easy, the precursor alone first goes on depositing at 325 °C in rev-vdW-DF2. Only bare C atoms and chains become graphite, so any other fragments can jam the face, and delay that by over 100 K. Growth counts as self-limited at 125 °C in RPBE, though it's unlimited at a lower temperature. Only thresholds tell the two apart, so it may still rise in step with the dose.", "rev-vdW-DF2": {"outcomes": {"50 to 450 °C": "no growth of Rh, with solid C favoured", "475 to 650 °C": "unlimited growth, with solid C favoured"}, "°C": [100, 150, 200, 250, 300, 350, 400], "Rh in a cycle": [0, 0, 0, 0.0072, 0.013, 0.016, 0.036], "Rh from the precursor alone, with no sink for its carbon": [0, 0, 0, 0.0074, 0.013, 0.021, 0.024], "Rh from the precursor alone, if its residues can form solids, and its carbon graphite, with no barrier": [0, 0, 0, 12, 17], "still_changing_in_the_last_cycle": "400 to 425 °C", "C left in broken ligands by its first dose": [15, 20, 20, 20, 20, 20, 20], "at_400_°C_where_the_cycles_give_no_growth": {"left_on_each_nm2": {"CCHCHC(C)CHC*": 2.8, "CCHCHC*": 0.12}, "most_limiting_step": "Rh(EtCp)(CO)2* → Rh(cyclo[C(CHCH3)CHCHCHCH])(CO)2* + H*, in the dose and purge of Rh(EtCp)(CO)2. Its barrier on the bare face is 0.53 eV. Made ten times faster both ways, it raises the growth a few cycles later from 0.036 to 0.21, the most of 11 tried that pile up no residue. Over the last 20 of 200 more cycles the mean growth is 0.049 with that haste, and 0.021 without."}}, "r²SCAN+rVV10": {"°C": [100, 150, 200, 250, 300, 350, 400], "Rh in a cycle": [0, 0, 0, 0, 0, 0, 0], "Rh from the precursor alone, with no sink for its carbon": [0.0077, 0, 0, 0, 0, 0, 0], "Rh from the precursor alone, if its residues can form solids, and its carbon graphite, with no barrier": [0.0077, 0, 0, 0, 0.022, 0.068, 7.9], "C left in broken ligands by its first dose": [14, 19, 21, 21, 21, 21, 21], "at_400_°C_where_the_cycles_give_no_growth": {"left_on_each_nm2": {"CCHCHC(C)CHC*": 2.9, "CCHCHC*": 0.08}, "most_limiting_step": "Rh(EtCp)(CO)2* → Rh(cyclo[C(CHCH3)CHCHCHCH])(CO)2* + H*, in the dose and purge of Rh(EtCp)(CO)2. Its barrier on the bare face is 0.50 eV. Made ten times faster both ways, it raises the growth a few cycles later from 7e-08 to 6.5e-07, the most of 33 tried that pile up no residue. Over the last 20 of 200 more cycles the mean growth is 5.5e-07 with that haste, and 6e-08 without."}}, "optB88-vdW": {"outcomes": {"50 to 300 °C": "no growth of Rh, with solid C favoured", "325 °C": "self-limited growth, with solid C favoured", "350 to 650 °C": "unlimited growth, with solid C favoured"}, "°C": [100, 150, 200, 250, 300, 350, 400], "Rh in a cycle": [0.0067, 0.011, 0.038, 0.093, 0.14, 0.2, 0.49], "Rh from the precursor alone, with no sink for its carbon": [0.011, 0.011, 0.029, 0.028, 0.033, 0.053, 0.37], "Rh from the precursor alone, if its residues can form solids, and its carbon graphite, with no barrier": [0.011, 0.011, 0.27, 0.61, 110, 130], "atoms a nm² in a cycle with longer doses of Rh(EtCp)(CO)2": {"325 °C, where a longer dose's amounts are still changing": {"times as long": [1, 10, 100], "Rh": [0.16, 0.37, 1.0]}}, "still_changing_in_the_last_cycle": "225 to 400 °C", "earlier_cycles_that_did_grow_where_the_last_doesn't,_if_ten_or_more": {"225 °C": 30, "250 °C": 51, "275 °C": 64, "300 °C": 88}, "C left in broken ligands by its first dose": [15, 20, 20, 20, 20, 20, 20], "at_300_°C_where_the_cycles_give_no_growth": {"left_on_each_nm2": {"CCHCHC(C)CHC*": 2.9}, "most_limiting_step": "Rh(EtCp)(CO)2* → Rh(EtCp)(CO)* + CO*, in the dose and purge of Rh(EtCp)(CO)2. Its barrier on the bare face is 0.04 eV. Made ten times faster both ways, it raises the growth a few cycles later from 0.14 to 1.1, the most of 11 tried that pile up no residue. Over the last 20 of 200 more cycles the mean growth is 0.19 with that haste, and 0.068 without."}}, "RPBE": {"outcomes": {"50 °C": "no growth of Rh, with solid C favoured", "75 to 100 °C": "unlimited growth, with solid C favoured", "125 °C": "self-limited growth, with solid C favoured", "150 to 650 °C": "unlimited growth, with solid C favoured"}, "°C": [100, 150, 200, 250, 300, 350, 400], "Rh in a cycle": [2.5, 0.6, 8.9, 46, 19, 32, 72], "Rh from the precursor alone, with no sink for its carbon": [1.1, 0.35, 7.7, 10, 9.5, 28, 70], "Rh from the precursor alone, if its residues can form solids, and its carbon graphite, with no barrier": [1.1, 0.47, 120, 1800, 3800, 13000], "atoms a nm² in a cycle with longer doses of Rh(EtCp)(CO)2": {"125 °C, where a longer dose's amounts are still changing": {"times as long": [1, 10, 100], "Rh": [4.7, 0.56, 3.6]}}, "still_changing_in_the_last_cycle": "100 to 325 °C", "C left in broken ligands by its first dose": [0.42, 4.9, 16, 16, 16, 17, 15], "at_50_°C_where_the_cycles_give_no_growth": {"left_on_each_nm2": {"CO*": 6.0, "cyclo[C(CHC)CHCHCHCH]*": 0.55}, "most_limiting_step": "CO* → CO(g), in the dose and purge of Rh(EtCp)(CO)2. Its barrier on the bare face is 1.58 eV. Made ten times faster both ways, it raises the growth a few cycles later from 0.032 to 0.18, the most of 7 tried that pile up no residue. Over the last 20 of 200 more cycles the mean growth is 0.14 with that haste, and 0.032 without."}}, "rev-vdW-DF2, if every adsorbate crowds every other": {"50 to 300 °C": "no growth of Rh, with solid C favoured", "325 to 350 °C": "self-limited growth, with solid C favoured", "375 to 650 °C": "unlimited growth, with solid C favoured"}}, "one_simulated_cycle": {"about": "Cycle 100 of rev-vdW-DF2's simulation at 400 °C, on each nm². Only the largest amounts are given.", "doses": [{"dose": "Rh(EtCp)(CO)2", "gases_given_off_less_taken_up": {"CO(g)": 0.073, "Rh(EtCp)(CO)2(g)": -0.036, "cyclo[C(CHCH3)CHCHCHCH](g)": 0.036, "H2(g)": 0.018}, "left_after_its_purge": {"CCHCHC(C)CHC*": 2.8, "CCHCHC*": 0.12}}, {"dose": "CH3CH2OH", "gases_given_off_less_taken_up": {}, "left_after_its_purge": {"CCHCHC(C)CHC*": 2.8, "CCHCHC*": 0.12}}]}, "simulated_window_up_to_400_°C": {"rev-vdW-DF2": "none", "r²SCAN+rVV10": "none", "optB88-vdW": "none", "RPBE": "none", "agreement": "No functional has one.", "rev-vdW-DF2, if every adsorbate crowds every other": "none", "self-limited growth, without the window's other conditions": {"rev-vdW-DF2": "none", "r²SCAN+rVV10": "none", "optB88-vdW": "325 °C", "RPBE": "125 °C"}}}